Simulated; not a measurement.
{"defect": "a dangling bond on Si, backed by three Si", "passivant": "NH₂", "place": "0.6 Å into the Si from interface 1, the upper (001) face of Si under HfO₂", "stack": "HfO₂ on Si(001)", "series": ["one dangling bond's passivants (at H111, a dangling bond on Si, backed by three Si) in a stack of HfO₂ on Si(001), by the passivant", "NH₂ on the dangling bonds in a stack of HfO₂ on Si(001)"], "model": "The clean cell has 237 atoms and is 10.9 × 10.9 Å in the plane. It repeats 17 Å of Si and 14 Å of amorphous HfO₂, with no vacuum. The cell is a periodic stack of 17 Å of Si(001), at its own r²SCAN lattice in the plane, and 14 Å of amorphous HfO₂, of about 10.0 g/cm³. The channel's two faces have 24 Si–O and 4 Si–H bonds, and 2 Si–Si between their own atoms. The film has just enough oxygen to close every shell. The learned potentials NEP89 and PET-MAD melted the film and cooled it over about 160 ps, with restraints that kept the faces' chosen bonds, the layers and a small dipole, and kept it from crystallising. It was chosen from several such quenches for a clean gap and a weak field in the channel, in r²SCAN. r²SCAN made and undid 24 defects in it, to let it settle, and relaxed its atoms and its period. A real interface has many local structures, and this is only one model.", "method": "Plane-wave PAW DFT in our DFT code, with waves that fade out about a cutoff of 510 eV and end at 561, the one k-point (¼, ¼, ¼) and 0.01 eV of Gaussian smearing. The meta-GGA r²SCAN and the screened hybrid HSE06 each relaxed all the atoms, at a fixed lattice. The learned potential PET-MAD, which knows no charge, relaxed 12 starts of the bare defect and 64 with the passivant, and proposed their forms. Rough neutral single points, and then the relaxed states' orbitals, suggested which charges could be stable with the Fermi level between about -1.6 and 2.7 eV on HSE06's scale below. No charge past ±4 was tried, nor past ±2 in a cell that differs from the clean one only by an O atom or an added H. r²SCAN relaxed the likeliest forms, and any that were built by rule, with the charge +1, 0 or −1 when bare and 0 with the passivant. In each charge that the passivated one held, it also relaxed any new form among the lowest two that another learned potential found from those forms and 32 or more distortions. For the passivated defect that search had two rounds, whose starts and forms are counted together, repeats included. The second had more and other distortions, and handed up to twice as many forms to r²SCAN. HSE06 relaxed the lowest of them, and further starts. Each charge's lowest state was then solved again with a free spin and a search for lower electronic states. A charge counts only if it stays at the defect, and its periodic images are removed by this study's own solution of Komsa and Pasquarello's model for layered dielectrics. The single points are only of the charges that HSE06 holds. So small a cell can't show a shallow level. A layer's band edges are calculated apart, in the same functional on a k-mesh, and lined up by the potential at its inner atoms. They are the bulk material's, and lack a thin layer's confinement, though a monolayer's are those of the lone sheet. A crystal's have r²SCAN's shift from spin–orbit coupling, which nothing else has, and a glass's lie in the tails of its bands. No energy has vibrations or temperature.", "known_errors": "Against 10 measured activation energies of H₂'s reaction with dangling bonds and of the H's loss, with zero-point terms, HSE06 was 0.35 eV off on average (16% of their size). That missed our marks, but beat predicting no change between like cases. The others' mean misses were: HISS 0.36 eV (17%), r²SCAN 0.39 eV (18%). At the Si and Ge of a channel, its barriers counted from H₂ in the gas were on average 0.33 eV too low (21%), and its energies to free an H atom 0.48 eV too high (18%). Some of the measured barriers count from H₂ dissolved in the oxide, which could move that first error by 0.1 eV (6%) either way. Those are all in Si, SiGe, SiC or SiO₂, and no other material's, passivant's or step's energy was checked. r²SCAN's anharmonic X–H stretches were on average 2.6% from 12 measured ones, some of them on free surfaces. That failed our check, as it did no better between like cases than predicting no change. Against 10 measured levels of dangling bonds at Si and SiC under SiO₂, HSE06 was 0.58 eV off on average (28% of the gap). That failed our check, as it did no better between like cases than predicting no change. On Si its +1/0 levels were on average 0.31 eV too low (28%), and its 0/−1 levels 0.13 eV too high (12%). On SiC those of a C adatom over a second-layer C, which may not be the measured centre, were 2.01 eV too high (62%). Against 46 measured levels of main-group defects in bulk crystals, placed in the middle of such stacks' channels, HSE06 gave a value for 43, and was 0.13 eV off on average (7% of the gap). That missed our marks, but beat predicting no change between like cases. Against 24 measured levels of transition metals placed likewise, HSE06 was 0.18 eV off on average (13% of the gap). That passed our check. Against 9 measured levels in insulators, which are less surely assigned, HSE06 gave a value for 7, and was 0.54 eV off on average (8% of the insulator's calculated gap), mostly too low. That missed our marks, but beat predicting no change between like cases. Against 36 measured valence offsets at insulators, HSE06 was 0.73 eV off on average (36% of their size), mostly too low. That missed our marks, but beat predicting no change between like cases. HSE06's isotropic hyperfine couplings were a median of 22% from 9 measured ones. That missed our marks, but beat predicting no change between like cases. This stack's HSE06 barrier for holes from Si into amorphous HfO₂, as a mean over its interfaces, is 0.20 eV (8%) under the median of 6 laboratories' measurements, which span 0.6 eV. This stack's HSE06 barrier for electrons from the valence edge of Si into amorphous HfO₂, as a mean over its interfaces, is 0.07 eV (2%) under one laboratory's measurement. A 4×4 k-mesh moved r²SCAN's formation energies of seven defects by up to 0.03 eV (about 1%) in a stack on Si that is 12 Å wide, and a Si vacancy's by 0.18 eV (about 5%) in one of 11 Å. The search for forms had one round unless the method says two, and it can miss a lower one, above all in a glass. After one round, a harder search put some charge over 0.1 eV lower in r²SCAN in 18 of 70 random defects, by 0.55 eV on average (19% of those formation energies) and up to 1.3. After two, a third round did so in 8 of 50 others, by 0.47 eV on average (23% of those formation energies) and up to 1.0. A state with fewer than two unpaired electrons had our DFT code's light search for lower electronic states, and its standard one lowered none of 180 such states. In 139 defects, VASP's r²SCAN levels on the same structures differed by 0.02 eV on average (0.8% of the first layer's HSE06 gap). In 73 cases drawn at random, a wider search from another seed found a passivated form over 0.1 eV lower in r²SCAN for 21, by up to 3.44 eV (74% of its binding energy). In 69 cases, VASP's r²SCAN binding energy on the same structures differed by 0.03 eV on average (0.5%).", "notes": ["The stack was built round an H atom at this site, so a larger passivant may have less room than one that was there as the insulator grew.", "In each charge the search preferred forms in which the passivant stays as a cap on that atom. One with other bonds can be lower.", "In HSE06 the passivant isn't only a cap, as it also bonds to other atoms: in charge 0, Hf224. Such a charge's energies aren't those of one bond.", "Bare: In r²SCAN charge +1 lies 0.39 eV lower, by its relaxation alone, once the defect has moved to a site nearby, which isn't counted here.", "With the passivant: No other charge was run, as no form had an orbital at the defect that could take one in that range. This cell can't show a shallow level.", "With the passivant: The defect may have further levels in its own layer's wider gap, since a charge whose orbital lies in the bands of Si can't be kept on it here.", "With the passivant: In charge 0 it lies 0.7 Å into the amorphous HfO₂ from interface 1, the upper (001) face of Si under HfO₂."], "conventions": "Edges, levels and orbitals count from each functional's own valence edge of Si, where that layer comes nearest to the bare defect. A built-in field makes that edge vary with depth, which moves any energy that changes the charge. A binding energy is what it takes to remove the passivant, and a reaction energy is negative where passivation gives energy off. An energy at an edge or at mid-gap has the Fermi level there in Si, and each defect in its lowest held charge. Atoms keep their numbers in the clean stack, added ones follow those, and z runs across the layers. Each near atom is at its periodic image nearest the defect, so a bond may cross the cell's edge. An IAO charge is an atom's charge in our DFT code's intrinsic atomic orbitals.", "band_edges_eV": {"HSE06": {"Si": {"valence": 0.0, "conduction": 1.13}, "amorphous HfO₂": {"valence": -2.18, "conduction": 3.38}}, "HISS": {"Si": {"valence": 0.0, "conduction": 1.41}, "amorphous HfO₂": {"valence": -2.5, "conduction": 3.86}}, "TASK": {"Si": {"valence": 0.0, "conduction": 1.0}, "amorphous HfO₂": {"valence": -1.91, "conduction": 3.41}}, "r²SCAN": {"Si": {"valence": 0.0, "conduction": 0.76}, "amorphous HfO₂": {"valence": -1.67, "conduction": 2.78}}, "G₀W₀ from HSE06, in the bulk crystal, on HSE06's scale, with no like correction to the defect's levels": {"known_error": "G₀W₀'s edges aren't shown to be better than the hybrids'. It has no vertex terms or vibrations, its gap of Si is 1.41 eV, or 26% over the 1.12 measured at room temperature, and a start from r²SCAN made seven crystals' gaps 6 to 15% narrower.", "Si": {"valence": -0.55, "conduction": 0.86}}}, "binding_energy_eV": {"against a free NH₂ radical": {"with both in charge 0": {"HSE06": 3.18, "HISS": 3.27, "r²SCAN": 3.23}, "at the valence edge": {"HSE06": 3.13, "HISS": 3.09, "r²SCAN": 3.23}, "at mid-gap": {"HSE06": 3.18, "HISS": 3.27, "r²SCAN": 3.23}, "at the conduction edge": {"HSE06": 2.9, "HISS": 3.05, "r²SCAN": 3.1}}}, "reaction_energy_at_mid-gap_eV": {"exchanging atoms with N₂ molecules and H₂ molecules": {"HSE06": -1.7, "HISS": -1.91, "r²SCAN": -1.75}, "from NH₃, giving off 1/2 H₂": {"HSE06": -0.58, "HISS": -0.69, "r²SCAN": -0.76}}, "effect on the gap of Si": {"bare, it has a deep level in the gap; with the passivant, it is neutral across the gap": ["HSE06", "HISS", "r²SCAN"]}, "lowest_held_charges_as_the_Fermi_level_rises_through_that_gap": {"bare": {"HSE06": ["+1", "0", "−1"], "HISS": ["+1", "0", "−1"], "TASK": ["0", "−1"], "r²SCAN": ["0", "−1"]}, "passivated": {"HSE06": ["0"], "HISS": ["0"], "r²SCAN": ["0"]}}, "charge_transition_levels_eV": {"bare": {"+1/0": {"HSE06": 0.05, "HISS": 0.17, "TASK": -0.21, "r²SCAN": -0.2}, "0/−1": {"HSE06": 0.85, "HISS": 1.19, "TASK": 0.73, "r²SCAN": 0.62}}, "passivated": "No deep level was found."}, "agreement_of_the_functionals": {"spread_of_the_binding_energy_at_mid-gap": "0.09 eV, or 3% of HSE06's binding energy", "all_give_the_reaction_with_the_elements_one_sign": true, "all_give_one_effect_on_the_gap": true}, "bare_at_mid-gap_in_HSE06": [{"charge": "0", "net_spin_moment_mu_B": 1, "atoms": [{"atom": "Si100", "bonds_angstrom": {"Si91": 2.335, "Si92": 2.346, "Si99": 2.398}, "bond_angles_degrees": [109.0, 109.1, 112.7], "iao_charge": -0.06, "iao_charge_in_the_clean_stack": 0.05}], "largest_move_of_a_host_atom_angstrom": {"within 5 Å": 0.07, "beyond": 0.04}, "hirshfeld_spins": {"Si100": 0.55}, "hyperfine_couplings_MHz": [{"atom": "Si100", "isotope": "Si-29", "isotropic": -261.6, "principal_values": [-398.8, -193.5, -192.5]}, {"atom": "Si83", "isotope": "Si-29", "isotropic": -50.0, "principal_values": [-55.9, -47.8, -46.2]}, {"atom": "Si84", "isotope": "Si-29", "isotropic": -47.3, "principal_values": [-51.9, -46.0, -44.1]}, {"atom": "Si99", "isotope": "Si-29", "isotropic": -8.1, "principal_values": [-16.4, -4.9, -3.0]}], "localised_orbitals": [{"eV": -0.22, "spin": "up", "filling": 1.0, "share_on_the_near_atoms": 0.42, "largest_shares": {"Si100": 0.2, "Si83": 0.03}}, {"eV": 1.2, "spin": "down", "filling": 0.0, "share_on_the_near_atoms": 0.69, "largest_shares": {"Si100": 0.35, "Si99": 0.05}}], "included_correction_for_periodic_images_eV": 0.0}], "passivated_in_HSE06": [{"charge": "0", "net_spin_moment_mu_B": 0, "atoms": [{"atom": "N238", "bonds_angstrom": {"H239": 1.012, "H240": 1.012, "Si100": 1.763, "Hf224": 2.637}, "bond_angles_degrees": [88.3, 95.1, 105.5, 109.0, 110.7, 143.0], "iao_charge": -0.85}, {"atom": "H239", "bonds_angstrom": {"N238": 1.012}, "iao_charge": 0.3}, {"atom": "H240", "bonds_angstrom": {"N238": 1.012}, "iao_charge": 0.3}, {"atom": "Si100", "bonds_angstrom": {"N238": 1.763, "Si91": 2.335, "Si92": 2.359, "Si99": 2.425}, "bond_angles_degrees": [98.3, 106.9, 107.9, 109.2, 114.7, 119.3], "iao_charge": 0.39, "iao_charge_in_the_clean_stack": 0.05}], "new_bonds_angstrom": {"Si100–N238": 1.76, "Hf224–N238": 2.64, "N238–H239": 1.01, "N238–H240": 1.01}, "largest_move_of_a_host_atom_angstrom": {"within 5 Å": 0.18, "beyond": 0.07}, "included_correction_for_periodic_images_eV": 0.0, "near_atoms_angstrom": {"N238": [0.24, 0.22, 0.18], "H240": [-0.56, 0.82, 0.28], "H239": [0.16, -0.46, 0.93], "Si100": [0.16, -0.59, -1.39], "O164": [-0.18, 2.15, 1.76], "O192": [2.16, -0.46, 1.73], "Si91": [-0.74, 1.17, -2.62], "Hf224": [1.81, 1.66, 1.73], "Si99": [-1.47, -2.37, -1.23], "O110": [-1.79, -2.77, 0.31], "Si92": [2.12, -1.53, -2.3], "O157": [-2.58, 0.51, 2.38], "O112": [3.19, 1.63, 0.04], "Si97": [-2.39, 2.34, -1.39], "O108": [-2.08, 3.01, 0.08], "O210": [-0.3, -0.62, 3.65], "O106": [-3.54, 1.23, -0.74], "Hf168": [-0.97, 1.33, 3.58], "Hf182": [1.54, -1.68, 3.27], "Hf236": [-3.49, 1.99, 1.38], "Hf141": [-0.84, 4.07, 1.55], "Si83": [-2.07, -0.12, -4.03], "Si84": [0.81, -2.83, -3.83]}}], "hydrogen's_vibrations_in_r²SCAN": {"charge": "0", "stretches_with_only_that_bond's_atoms_moving_per_cm": [{"bond": "N238–H240", "length_angstrom": 1.014, "with_H": {"harmonic": 3501, "anharmonic_fundamental": 3350}, "with_D": {"harmonic": 2558, "anharmonic_fundamental": 2477}}]}, "higher_forms_with_the_passivant": {"charge 0": {"HSE06": [{"eV_higher": 0.07, "net_spin_moment_mu_B": 0, "new_bonds_angstrom": {"Si100–N238": 1.7, "N238–H239": 1.01, "N238–H240": 1.01}}], "r²SCAN": [{"eV_higher": 0.08, "net_spin_moment_mu_B": 0, "new_bonds_angstrom": {"Si100–N238": 1.7, "N238–H239": 1.01, "N238–H240": 1.01}}, {"eV_higher": 0.18, "net_spin_moment_mu_B": 0, "new_bonds_angstrom": {"Si100–N238": 1.72, "N238–H239": 1.01, "N238–H240": 1.01}}]}}, "run_times": ["r²SCAN relaxation in our DFT code, 19 runs (236 to 239 atoms): 114 to 506 s each on 16 vCPUs (AMD EPYC, Intel Xeon).", "search of the defect's forms with the learned potential PET-MAD, 3 runs (236 to 239 atoms): 147 to 619 s each on 16 vCPUs (AMD EPYC).", "r²SCAN single point with a search for lower states in our DFT code, 5 runs (236 to 239 atoms): 243 to 865 s each on 16 vCPUs (AMD EPYC, Intel Xeon).", "r²SCAN rough single points on the proposed forms in our DFT code, 5 runs (236 to 239 atoms): 89 to 320 s each on 16 vCPUs (AMD EPYC, AMD EPYC 9755, Intel Xeon).", "HSE06 relaxation in our DFT code, 3 runs (237 to 239 atoms): 597 to 768 s each on 16 vCPUs (AMD EPYC).", "HSE06 single point with a search for lower states in our DFT code, 2 runs (237 to 239 atoms): 1,194 to 1,666 s each on 32 vCPUs (AMD EPYC, Intel Xeon).", "HSE06 relaxation in our DFT code, 3 runs (236 atoms): 21 to 43 s each on one H200.", "HSE06 single point with a search for lower states in our DFT code, 3 runs (236 atoms): 56 to 67 s each on one H200.", "HISS single point with a search for lower states in our DFT code, 3 runs (236 atoms): 71 to 94 s each on one H200.", "HISS single point with a search for lower states in our DFT code, 2 runs (237 to 239 atoms): 1,365 to 1,392 s each on 32 vCPUs (AMD EPYC).", "TASK single point with a search for lower states in our DFT code, 4 runs (236 to 237 atoms): 240 to 471 s each on 16 vCPUs (AMD EPYC).", "relaxations with a learned potential, and not DFT, 2 runs (239 atoms): 6 to 13 s each on one shared H100.", "r²SCAN displacements of hydrogen in our DFT code (239 atoms): 563 s on 16 vCPUs (Intel Xeon)."]}